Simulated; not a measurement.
{"formula": "C6H5Cl3Se", "space_group": "P-1", "property": "orbital make-up of the electronic states", "method": {"name": "r²SCAN+rVV10, with Löwdin's projections of the states", "program": "our DFT code", "known_error": "In our tests on 61 crystals, our DFT code and VASP agreed within 0.05 eV on a centre and 1 point on a share nine times in ten, but another choice of orbitals often changes a share by 10 to 60% of itself, and typically moves a centre by 0.1 eV, or by 0.3 for an early metal's d and 0.7 for a metal's p."}, "notes": ["Our DFT code projects the states on free atoms' orbitals, made orthogonal by Löwdin's method, and our own script averages over energy, so counts and shares are approximate.", "A shell's centre is the mean energy of the middle 80% of its filled states, over all its element's atoms, and its marks are the means around their 10% and 90% points. Its count includes its share of the bonds, so a formally empty shell has one too.", "Energies are from the valence-band top, and states are counted down to −12 eV, or −17 for C 2p, Se 4p and Cl 3p. A shell may have gaps between its marks, so its centre is a mean and needn't be a level. Weight in a distant band can pull a mark far out, and the centre too.", "The shares of the highest filled and the lowest empty state are means over any states that are degenerate with them. Those within 0.3 eV can differ, since a flatter band nearby can outweigh that state.", "The rest of the states lies in shells that aren't named, such as most elements' outer s, or in no orbital, as between the atoms.", "These states are calculated without spin–orbit coupling, which would split Se 4p.", "The remaining notes are on the crystal's structure and ground state.", "The gap in r²SCAN+rVV10 is typically 20 to 30% too narrow, by our tests."], "structure": {"cell": {"a": 7.062, "b": 8.495, "c": 13.65, "alpha": 99.02, "beta": 92.88, "gamma": 90.56}, "sites": [["C", "2i", 0.1424, 0.2941, 0.2966], ["C", "2i", 0.1412, 0.2957, 0.3985], ["C", "2i", 0.1464, 0.1503, 0.2322], ["C", "2i", 0.1508, 0.0102, 0.2722], ["C", "2i", 0.1524, 0.0089, 0.3739], ["C", "2i", 0.1473, 0.1536, 0.437], ["C", "2i", 0.3488, 0.895, 0.7001], ["C", "2i", 0.3479, 0.5699, 0.6242], ["C", "2i", 0.3461, 0.6236, 0.7255], ["C", "2i", 0.3452, 0.7843, 0.7649], ["C", "2i", 0.3522, 0.6824, 0.5606], ["C", "2i", 0.3542, 0.8442, 0.5985], ["H", "2i", 0.1387, 0.4047, 0.2666], ["H", "2i", 0.1344, 0.4084, 0.4478], ["H", "2i", 0.1456, 0.1493, 0.1528], ["H", "2i", 0.1571, 0.8984, 0.4037], ["H", "2i", 0.1479, 0.1549, 0.5166], ["H", "2i", 0.3487, 0.021, 0.7296], ["H", "2i", 0.3469, 0.444, 0.5949], ["H", "2i", 0.3422, 0.824, 0.8441], ["H", "2i", 0.3542, 0.643, 0.4811], ["H", "2i", 0.3609, 0.9316, 0.5487], ["Se", "2i", 0.1545, 0.8081, 0.1814], ["Se", "2i", 0.349, 0.4696, 0.8178], ["Cl", "2i", 0.0988, 0.133, 0.9154], ["Cl", "2i", 0.0786, 0.3128, 0.7011], ["Cl", "2i", 0.1275, 0.5913, 0.913], ["Cl", "2i", 0.3743, 0.8921, 0.0857], ["Cl", "2i", 0.4201, 0.7166, 0.3002], ["Cl", "2i", 0.3967, 0.411, 0.0923]], "relaxed_in": "r²SCAN+rVV10", "starting_structure": "a measured one from the Crystallography Open Database"}, "values": {"filled_shells": {"C 2p": {"electrons_per_atom": 3.1, "centre_eV": null, "lower_mark_eV": null, "upper_mark_eV": -0.5}, "H 1s": {"electrons_per_atom": 0.7, "centre_eV": -5.17, "lower_mark_eV": -9.1, "upper_mark_eV": -2.7}, "Se 4p": {"electrons_per_atom": 3.1, "centre_eV": null, "lower_mark_eV": null, "upper_mark_eV": -2.4}, "Cl 3p": {"electrons_per_atom": 5.3, "centre_eV": -2.04, "lower_mark_eV": -4.9, "upper_mark_eV": -0.9}}, "shares_within_0.3_eV_of_the_valence_band_top_percent": {"C 2p": 89, "Cl 3p": 10, "the rest": 1}, "shares_within_0.3_eV_of_the_conduction_band_bottom_percent": {"Se 4p": 47, "Cl 3p": 39, "C 2p": 5, "the rest": 9}, "shares_of_the_highest_filled_state_percent": {"C 2p": 94, "Cl 3p": 5}, "shares_of_the_lowest_empty_state_percent": {"Se 4p": 50, "Cl 3p": 38, "C 2p": 1, "the rest": 11}}, "ground_state": {"method": "r²SCAN+rVV10", "program": "our DFT code", "energy_above_hull_meV_per_atom": 180, "magnetic_order": "none"}, "notes_on_the_results": {"notes": ["Part of C 2p lies far down, among the s bands, which pull its lower mark down to −11.0 eV, and can pull its centre too, which comes out at −4.59 eV, so neither is given as a value.", "Part of Se 4p lies far down, among the s bands, which pull its lower mark down to −12.3 eV, and can pull its centre too, which comes out at −5.45 eV, so neither is given as a value."]}, "run_times": {"this_property": ["Our DFT code, r²SCAN+rVV10 single point with density of states (60 atoms, 36 k-points, 280-point k-mesh for the density of states): 3.6 min on 16 vCPUs (AMD EPYC)."]}}